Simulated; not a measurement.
{"formula": "Ti2MnNiIr2Ga2", "space_group": "P-4m2", "property": "Bader charges", "method": {"name": "r²SCAN, with Bader's analysis of the density", "program": "our DFT code", "known_error": "In our tests on over 100 crystals, our DFT code's and VASP's mean charges of an element differed by 0.01 e in the median, and by about 0.3 e at most, in perchlorates, where our DFT code's match a calculation with all the electrons."}, "notes": ["Sites are numbered by element in the order of the structure's list, and are given only where an element's atoms differ by 0.05 e or more.", "A Bader charge is not an oxidation state: in a salt it's usually smaller, and in an alloy it also counts how the atoms share the space.", "Our own script averages the atoms' charges, and gives any maximum of the density on a bond between two like atoms of a non-metal or metalloid to those atoms.", "Electrons between the atoms, as in an electride, count as an atom's unless the density has a maximum there.", "The values leave out spin–orbit coupling.", "The remaining notes are on the crystal's structure and ground state.", "r²SCAN can give a metal moments that are too large, or that the real one lacks, and can choose the wrong order."], "caution": "The crystal's structure or ground state is in some doubt; see the notes after the results.", "structure": {"cell": {"a": 4.011, "c": 6.924}, "sites": [["Ti", "2g", 0, 0.5, 0.2606], ["Mn", "1a", 0, 0, 0], ["Ni", "1c", 0.5, 0.5, 0.5], ["Ir", "1b", 0.5, 0.5, 0], ["Ir", "1d", 0, 0, 0.5], ["Ga", "2g", 0, 0.5, 0.7435]], "relaxed_in": "r²SCAN", "starting_structure": "a calculated one from the Open Quantum Materials Database"}, "values": {"mean_charges_e": {"Ti": 1.44, "Mn": 0.42, "Ni": -0.29, "Ir": -1.69, "Ga": 0.19}, "charges_of_unlike_sites_e": {"Ir1": -1.78, "Ir2": -1.61}, "mean_basin_volumes_Å3": {"Ti": 9.2, "Mn": 12.0, "Ni": 12.6, "Ir": 21.4, "Ga": 12.7}}, "ground_state": {"method": "r²SCAN", "program": "our DFT code", "energy_above_hull_meV_per_atom": 44, "magnetic_order": "ferrimagnetic"}, "notes_on_the_results": {"notes": ["The remaining notes are on the crystal's structure and ground state.", "The crystal's relaxation moved far from the starting structure."]}, "run_times": {"this_property": ["Our DFT code, r²SCAN single point with Bader charges (8 atoms, 720 k-points, spin-polarised): 2.1 min on 4 vCPUs (AMD EPYC)."]}}